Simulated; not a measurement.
{"series": "Crystals of M(C8H14NO)2 (C8H14NO is CC([O-])=CC(C)=NC(C)C)", "what_changes": "the metal M, or the crystal's form", "about": "These values are gathered from the members' own records, and the series may have further members that aren't given here. A pair of members is compared in the methods that have both. The methods disagree on it if two put it in opposite orders, each by more than any stated margin, and it's otherwise too close to tell if one is within that margin. Signs are counted likewise. A percentage is null where the mean size is within the margin. Agreement between methods doesn't show that they're right.", "quantities": [{"quantity": "the static energy of sublimation, in kJ/mol", "methods_and_checks": ["Plane-wave PAW DFT in VASP 6.6.1, at 520 eV, without spin–orbit coupling. rev-vdW-DF2 relaxed the crystal, with its cell and in its starting symmetry unless a mode at Γ proved clearly unstable, and the free molecule. r²SCAN-D4, r²SCAN+rVV10 and, in all but the dearest crystals, PBE0-D4 are single points on those structures. The compound is taken to stay this crystal and to evaporate whole: melting, other crystal forms, the loss of a ligand and decomposition weren't calculated, so a value doesn't show that it can be sublimed. In a check against measurements, rev-vdW-DF2 met our marks for enthalpies and temperatures, but missed our mark for changes between like compounds. They're mostly halides, carbonyls, cyclopentadienyls and β-diketonates, with no amide or alkoxide. Some vibrations, single points and gases' shapes were redone after its first scores. On 69 measured crystals the enthalpy's mean error was 13% in rev-vdW-DF2, 13% in r²SCAN-D4, 19% in r²SCAN+rVV10 and 11% in PBE0-D4, with biases of +8%, +3%, +17% and +3%. Part of that is the measurements', as two of one compound differ by 13% on average, in the 39 that have several. In rev-vdW-DF2 the change between 92 like pairs was off by 14 kJ/mol (81% of its mean size), with the right sign in 40 of the 53 changes of 10 kJ/mol or more. On 29, the kelvins at which a measured pressure is reached were off by 8%, 12%, 8% and 12%, in that order of methods, and the pressures by a mean 1.0, 1.6, 1.0 and 1.7 powers of ten. For the 16 metal-organics, hypothetical packings included, log10 of the calculated pressure over the measured one averaged +1.2, +1.9, +0.1 and +2.4, and 9 M(acac)3's entropies of sublimation were 12 to 20% too high, which r²SCAN+rVV10's high enthalpies offset. Hypothetical packings were off by 24% in 25 enthalpies and 15% in 6 temperatures, in rev-vdW-DF2. The worst temperature, ZrBr4's, was off by -44%."], "members": [{"member": "Fe(C8H14NO)2 in Iba2, COD 7015711", "rev-vdW-DF2": 138.5, "r²SCAN-D4": 129.2, "r²SCAN+rVV10": 146.3}, {"member": "Cu(C8H14NO)2 in C2/c, COD 4000900", "rev-vdW-DF2": 126.4, "r²SCAN-D4": 115.2, "r²SCAN+rVV10": 129.5, "PBE0-D4": 110.4}, {"member": "Zn(C8H14NO)2 in Iba2, COD 7015712", "note": "The crystal has no energy in PBE0-D4, whose run failed.", "rev-vdW-DF2": 139.8, "r²SCAN-D4": 128.7, "r²SCAN+rVV10": 146.1}], "agreement": {"margin": 2.0, "all methods": {"on_each_member's_sign": {"agree": 3, "disagree": 0}, "on_each_pair's_order": {"agree": 2, "disagree": 0, "too_close_to_tell": 1}}, "r²SCAN-D4 against rev-vdW-DF2": {"on_each_member's_sign": {"agree": 3, "disagree": 0}, "on_each_pair's_order": {"agree": 2, "disagree": 0, "too_close_to_tell": 1}, "mean_difference": -10.5, "mean_absolute_difference_as_percent_of_the_mean_size": 7.8, "mean_absolute_difference_in_changes_between_members_as_percent_of_their_mean_size": 14.2}, "r²SCAN+rVV10 against rev-vdW-DF2": {"on_each_member's_sign": {"agree": 3, "disagree": 0}, "on_each_pair's_order": {"agree": 2, "disagree": 0, "too_close_to_tell": 1}, "mean_difference": 5.73, "mean_absolute_difference_as_percent_of_the_mean_size": 4.3, "mean_absolute_difference_in_changes_between_members_as_percent_of_their_mean_size": 35.1}}}, {"quantity": "the temperature at which the crystal's vapour pressure is 133 Pa, in K", "methods_and_checks": ["Plane-wave PAW DFT in VASP 6.6.1, at 520 eV, without spin–orbit coupling. rev-vdW-DF2 relaxed the crystal, with its cell and in its starting symmetry unless a mode at Γ proved clearly unstable, and the free molecule. r²SCAN-D4, r²SCAN+rVV10 and, in all but the dearest crystals, PBE0-D4 are single points on those structures. The compound is taken to stay this crystal and to evaporate whole: melting, other crystal forms, the loss of a ligand and decomposition weren't calculated, so a value doesn't show that it can be sublimed. Every method shares rev-vdW-DF2's harmonic vibrations. The crystal has no thermal expansion or disorder, which overstates the entropy of sublimation and the pressure. The gas is ideal, with one conformer and any mirror image. Above its melting point the real pressure is the liquid's, which is lower. In a check against measurements, rev-vdW-DF2 met our marks for enthalpies and temperatures, but missed our mark for changes between like compounds. They're mostly halides, carbonyls, cyclopentadienyls and β-diketonates, with no amide or alkoxide. Some vibrations, single points and gases' shapes were redone after its first scores. On 69 measured crystals the enthalpy's mean error was 13% in rev-vdW-DF2, 13% in r²SCAN-D4, 19% in r²SCAN+rVV10 and 11% in PBE0-D4, with biases of +8%, +3%, +17% and +3%. Part of that is the measurements', as two of one compound differ by 13% on average, in the 39 that have several. In rev-vdW-DF2 the change between 92 like pairs was off by 14 kJ/mol (81% of its mean size), with the right sign in 40 of the 53 changes of 10 kJ/mol or more. On 29, the kelvins at which a measured pressure is reached were off by 8%, 12%, 8% and 12%, in that order of methods, and the pressures by a mean 1.0, 1.6, 1.0 and 1.7 powers of ten. For the 16 metal-organics, hypothetical packings included, log10 of the calculated pressure over the measured one averaged +1.2, +1.9, +0.1 and +2.4, and 9 M(acac)3's entropies of sublimation were 12 to 20% too high, which r²SCAN+rVV10's high enthalpies offset. Hypothetical packings were off by 24% in 25 enthalpies and 15% in 6 temperatures, in rev-vdW-DF2. The worst temperature, ZrBr4's, was off by -44%."], "members": [{"member": "Fe(C8H14NO)2 in Iba2, COD 7015711", "rev-vdW-DF2": 438.0, "r²SCAN-D4": 407.0, "r²SCAN+rVV10": 464.0}, {"member": "Cu(C8H14NO)2 in C2/c, COD 4000900", "rev-vdW-DF2": 426.0, "r²SCAN-D4": 386.0, "r²SCAN+rVV10": 436.0, "PBE0-D4": 369.0}, {"member": "Zn(C8H14NO)2 in Iba2, COD 7015712", "note": "The crystal has no energy in PBE0-D4, whose run failed.", "rev-vdW-DF2": 442.0, "r²SCAN-D4": 405.0, "r²SCAN+rVV10": 463.0}], "agreement": {"margin": 5.0, "all methods": {"on_each_member's_sign": {"agree": 3, "disagree": 0}, "on_each_pair's_order": {"agree": 2, "disagree": 0, "too_close_to_tell": 1}}, "r²SCAN-D4 against rev-vdW-DF2": {"on_each_member's_sign": {"agree": 3, "disagree": 0}, "on_each_pair's_order": {"agree": 2, "disagree": 0, "too_close_to_tell": 1}, "mean_difference": -36.0, "mean_absolute_difference_as_percent_of_the_mean_size": 8.3, "mean_absolute_difference_in_changes_between_members_as_percent_of_their_mean_size": 56.2}, "r²SCAN+rVV10 against rev-vdW-DF2": {"on_each_member's_sign": {"agree": 3, "disagree": 0}, "on_each_pair's_order": {"agree": 2, "disagree": 0, "too_close_to_tell": 1}, "mean_difference": 19.0, "mean_absolute_difference_as_percent_of_the_mean_size": 4.4, "mean_absolute_difference_in_changes_between_members_as_percent_of_their_mean_size": 100.0}}}]}